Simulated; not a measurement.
{"formula": "SrB5O7F3", "space_group": "Cmc2_1", "property": "band gap", "method": {"name": "HSE06, without phonons or spin–orbit coupling, but for the values that name the coupling", "program": "dft"}, "caution": "The crystal's structure or ground state is in some doubt; see the notes after the results.", "structure": {"cell": {"a": 10.018, "b": 8.666, "c": 8.096}, "sites": [["Sr", "4a", 0, 0.2417, 0], ["B", "4a", 0, 0.1744, 0.3833], ["B", "8b", 0.1349, 0.3559, 0.5792], ["B", "8b", 0.2339, 0.2338, 0.3262], ["O", "4a", 0, 0.3082, 0.5037], ["O", "8b", 0.1145, 0.1765, 0.2761], ["O", "8b", 0.1493, 0.2881, 0.7417], ["O", "8b", 0.243, 0.3136, 0.471], ["F", "4a", 0, 0.0384, 0.481], ["F", "8b", 0.1316, 0.4806, 0.0928]], "relaxed_in": "r²SCAN", "starting_structure": "a calculated one from the Open Quantum Materials Database"}, "values": {"band_gap_eV": 8.62, "gap_type": "direct", "valence_top_at": "Γ", "conduction_bottom_at": "Γ", "least_direct_gap_eV": 8.62, "band_gap_with_spin_orbit_eV": 8.62}, "ground_state": {"method": "r²SCAN", "program": "dft", "energy_above_hull_meV_per_atom": 0, "band_gap_eV": 7.41, "magnetic_order": "none"}, "notes_on_the_results": {"notes": ["Spin–orbit coupling doesn't change the gap in r²SCAN on this structure, and so is taken not to change HSE06's.", "The remaining notes are on the crystal's structure and ground state.", "The crystal's relaxation moved far from the starting structure."], "on_the_method": {"known_error": "In our tests on 19 crystals other than halides to which it gave over 6 eV, HSE06 missed the measured gap, mostly an edge of absorption, by 0.65 eV on average, and was usually too narrow."}}, "run_times": {"this_property": ["HSE06 single point with band energies (32 atoms, 3×3×3 k-mesh, bands at 5 k-points): 50 s on 16 vCPUs (AMD EPYC).", "r²SCAN+SOC single point with band energies (32 atoms, 32 k-points, with a search for the band edges over many further k-points): 95 s on 16 vCPUs (AMD EPYC).", "Together these used 39 vCPU-minutes.", "Of these, the runs added for a study of the band edges with spin–orbit coupling (methods run: r²SCAN+SOC) used 25 vCPU-minutes.", "A calculation may also rest on runs that weren't added for it."]}}